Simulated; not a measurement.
{"formula": "La2CoAu", "space_group": "Amm2", "property": "electric field gradients and quadrupole couplings", "method": {"name": "r²SCAN", "program": "dft", "known_error": "These runs use's own PAW data, which differ from the ground state's."}, "notes": ["The gradients are for atoms at rest. Vzz is the tensor's principal value of largest size. A coupling is the size of eQVzz/h, for the isotope's tabulated quadrupole moment Q (Stone, IAEA, INDC(NDS)-0833, 2021). A site's number counts its element's sites in the structure's order.", "Spin–orbit coupling is left out, which can move the gradients at and beside Au. In our tests it moved some heavy elements' by next to nothing, and Bi's in Bi₂Se₃ by over half.", "The remaining notes are on the crystal's structure and ground state.", "r²SCAN puts the magnetic metals Cr, Fe and Co too low in energy beside many of their compounds, so one that has been made can seem unstable, most of all where that element is among its competing phases."], "caution": "Some of these results are doubtful; see the notes after them.", "structure": {"cell": {"a": 4.554, "b": 4.21, "c": 10.402}, "sites": [["La", "2a", 0, 0, 0], ["La", "2b", 0.5, 0, 0.3022], ["Co", "2a", 0, 0, 0.7823], ["Au", "2b", 0.5, 0, 0.5954]], "relaxed_in": "r²SCAN", "starting_structure": "a calculated one from the Alexandria database"}, "values": {"sites": {"La1": {"Vzz_1e21_V_per_m2": 22.6, "asymmetry": 0.11, "isotope": "139La", "quadrupole_coupling_size_MHz": 113, "highest_NQR_line_MHz": 24.1}, "La2": {"Vzz_1e21_V_per_m2": -3.32, "asymmetry": 0.13, "isotope": "139La", "quadrupole_coupling_size_MHz": 16.5, "highest_NQR_line_MHz": 3.54}, "Co": {"Vzz_1e21_V_per_m2": 7.28, "asymmetry": 0.65, "isotope": "59Co", "quadrupole_coupling_size_MHz": 74.0, "highest_NQR_line_MHz": 15.1}, "Au": {"Vzz_1e21_V_per_m2": -15.6, "asymmetry": 0.97, "isotope": "197Au", "quadrupole_coupling_size_MHz": 207, "highest_NQR_line_MHz": 119}}}, "ground_state": {"method": "r²SCAN", "program": "dft", "energy_above_hull_meV_per_atom": 151, "magnetic_order": "none"}, "notes_on_the_results": {"notes": ["By Löwdin's projections in the DFT code, Au's d orbitals hold 9.55 electrons, and dxy + dx²−y² − (dxz + dyz)/2 − dz² is −0.02, with z along the axis of Vzz. These counts move charge from anions to cations, so they compare only between sites with like neighbours, and to about 0.03 electron. A positive imbalance makes Vzz more positive, but uneven p orbitals, which aren't counted, often outweigh it.", "The gradient at Au is less sure than the known error says. Those of linear gold(I) were 11 to 38% too small, and those of square-planar gold(III) up to 1.9 mm/s off, most of all where the measured one is near zero.", "At La1, La2 and Co, a coarser mesh of k-points may change the gradient by up to a quarter, or by 0.04 × 10²¹ V/m² where it is small.", "Where the asymmetry is near 1, Vzz's sign and axis say little."]}, "run_times": {"this_property": ["r²SCAN single point with electric field gradients (4 atoms, 10,240 k-points): 88 s on 16 vCPUs (Intel Xeon).", "r²SCAN single point with electric field gradients on a coarser k-mesh as a check (4 atoms, 3,960 k-points): 67 s on 4 vCPUs (Intel Xeon).", "r²SCAN single point (4 atoms, 2,112 k-points): 99 s on 4 vCPUs (Intel Xeon).", "Together these used 35 vCPU-minutes."]}}